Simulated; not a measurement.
{"formula": "Ag2GeTe2S", "space_group": "Cmc2_1", "property": "point defect", "of": {"defect": "S vacancy"}, "method": {"name": "DD-RSH-CAM supercell at one k-point, with the atoms held where r²SCAN+rVV10 left them after a search in PBEsol, and corrected for its size", "program": "VASP 6.6.1, with our DFT code for the band gap and the permittivities, and pydefect 0.10.1 for the correction", "known_error": "Seven anion vacancies' levels were 0.2 eV from measured ones on average."}, "notes": ["Those differ slightly, which adds to the error of any difference between the runs, and can by itself fail a check.", "Charges from +2 to −2 were calculated, in a supercell of 48 atoms whose images lie 10.0 Å apart. There, at one mean-value k-point, away from Γ, VASP relaxed twelve defect structures with PBEsol, and then, with r²SCAN+rVV10, the best at each charge that the defect held. A relaxation stops, often at its first step in the second functional, once it is predicted to gain under 4 meV more in the first or 8 meV in the second, and that gain is counted. One that runs out of steps may have up to 50 meV left. The size correction (after Kumagai and Oba) uses a static permittivity of 12.4 to 16.2 by axis, from our DFT code's perturbation theory with r²SCAN. That functional gives this crystal a direct gap of only 0.48 eV, so the permittivity is a rough one, from a coarse k-mesh that avoids the points of high symmetry.", "The remaining notes are on the crystal's structure and ground state.", "r²SCAN+rVV10 puts Cu's and Ag's filled d levels too high, so such a compound's gap is typically 0.6 to 1.1 eV too narrow, and can close."], "caution": "Some of these results are doubtful; see the notes after them.", "structure": {"cell": {"a": 13.102, "b": 7.352, "c": 6.824}, "sites": [["Ag", "8b", 0.1386, 0.1679, 0], ["Ge", "4a", 0, 0.355, 0.4977], ["Te", "8b", 0.1633, 0.1932, 0.3988], ["S", "4a", 0, 0.3616, 0.8517]], "relaxed_in": "r²SCAN+rVV10", "starting_structure": "a calculated one from the Alexandria database"}, "values": {"host_band_gap_eV": 0.79, "stable_charges": [0, -1, -2], "transition_levels": [{"charges": "0/-1", "above_valence_band_eV": null, "below_conduction_band_eV": null}, {"charges": "-1/-2", "above_valence_band_eV": null, "below_conduction_band_eV": null}]}, "ground_state": {"method": "r²SCAN+rVV10", "program": "our DFT code", "energy_above_hull_meV_per_atom": 59, "magnetic_order": "none"}, "notes_on_the_results": {"notes": ["VASP then ran DD-RSH-CAM on three of the defect's structures and on the perfect cell, with the atoms held. Those are the states that were stable in r²SCAN or might become so, and the hybrid hasn't tested any other charge. The valence-band top is the perfect cell's highest level, moved by r²SCAN's step from its k-point to the true top, and the gap of 0.8 eV is DD-RSH-CAM's by our DFT code. These values leave out spin–orbit coupling, which narrows the ground state's gap by 0.03 eV. DD-RSH-CAM's share of exact exchange falls from 100% at short range to 8% at long range, which is the inverse of the crystal's electronic permittivity, and is half way between at 0.4 Å.", "A carrier is widely spread in the hybrid. In so small a cell its exchange with itself and the size correction then make its level too deep, so that isn't settled. In our tests such acceptors came out 0.15 to 0.35 eV deeper than measured.", "As the Fermi level rises through the gap, the defect's charge goes from 0 to −1, then −2. (0/−1) isn't settled, and came out 0.14 eV above the valence-band top and 0.65 eV below the conduction-band bottom. (−1/−2) isn't settled, and came out 0.46 eV above the valence-band top and 0.34 eV below the conduction-band bottom. No positive state was found to be stable in the gap.", "Counting from the valence-band top, the study from r²SCAN+rVV10's energies, in HSE06's gap of 0.7 eV, has (0/−1) not settled; (−1/−2) at 0.18 eV. That puts (−1/−2) 0.50 eV below HSE06's conduction-band bottom.", "At a charge of 0, its 2 nearest Ge (at first 2.31 to 2.42 Å away) move by 0.1 to 0.5 Å inwards, and its 2 nearest Ag (at first 2.52 Å away) move about 0.5 Å inwards. At a charge of −1, with one unpaired electron and 48% of the atoms' spin on two Te and one Ge, its 2 nearest Ge (at first 2.31 to 2.42 Å away) move by 0.2 to 0.5 Å inwards, and its 2 nearest Ag (at first 2.52 Å away) move about 0.5 Å inwards. At a charge of −2, its 2 nearest Ge (at first 2.31 to 2.42 Å away) move about 0.45 Å inwards, and its 2 nearest Ag (at first 2.52 Å away) move about 0.5 Å inwards.", "At a charge of 0 and −1 a carrier has a wide orbital, which in so small a cell gains up to 0.14 eV too much by exchange with itself, so it may be bound that much less."]}, "run_times": {"this_property": ["Our DFT code, r²SCAN DFPT permittivity and Born charges with their ground state (12 atoms, 120 k-points, further k-points of its own for the field's response): 9.4 min on 4 vCPUs (Intel Xeon 6975P-C).", "Our DFT code, RPA@r²SCAN dielectric matrix at one q-point with its ground state (12 atoms, 4 k-points, 1,371 empty bands, 150 eV screening cutoff): 42 s on 16 vCPUs (AMD EPYC).", "Our DFT code, DD-RSH-CAM single point, 2 runs (12 atoms, 48 k-points): 1.9 to 4.0 min each on 16 vCPUs (AMD EPYC).", "Our DFT code, DD-RSH-CAM's screened stand-in single point with band energies (12 atoms, 48 k-points, bands at 5 k-points): 4.3 min on 16 vCPUs (AMD EPYC).", "Our DFT code, r²SCAN single point, 2 runs (12 atoms): 17 s (36 k-points) and 28 s (120 k-points) on 4 vCPUs (AMD EPYC).", "Our DFT code, r²SCAN single point with band energies, 2 runs (12 atoms, 72 k-points): 29 s (bands at 22 k-points) and 3.0 min (bands at 86 k-points) on 4 vCPUs (AMD EPYC).", "Our DFT code, HSE06 single point with band energies, 2 runs (12 atoms, 48 k-points): 3.8 min (bands at 4 k-points) and 3.8 min (bands at 5 k-points) on 16 vCPUs (AMD EPYC).", "Our DFT code, HSE06 single point (12 atoms, 48 k-points): 2.4 min on 16 vCPUs (AMD EPYC).", "Our DFT code, r²SCAN single point with band energies (12 atoms, 64 k-points, bands at 4 k-points): 19 s on 4 vCPUs (AMD EPYC).", "Our DFT code, r²SCAN DFPT permittivity and Born charges with their ground state (12 atoms, 36 k-points): 4.6 min on 16 vCPUs (AMD EPYC).", "Our DFT code, r²SCAN DFPT Γ-point phonons with their ground state (12 atoms, 36 k-points): 36 min on 16 vCPUs (AMD EPYC).", "pydefect, finite-size charge corrections, 13 runs: 2 to 4 s each on 4 vCPUs, summing to 34 s.", "Its runs, timed or not, include those on the perfect crystal, and the semilocal search for the defect's structures."]}}